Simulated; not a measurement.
{"formula": "KNaWBr6", "space_group": "P-31c", "property": "orbital make-up of the electronic states", "method": {"name": "r²SCAN+U+rVV10 (U = 3 eV on W), with Löwdin's projections of the states", "program": "our DFT code", "known_error": "In our tests on eleven compounds of Cr to Ni, VASP's U, which acts on other orbitals than our DFT code's, gave the d states 1 to 9 points more of the valence edge, in one made the lowest empty state another band's, and moved the d states' centre up by up to 0.4 eV and the anion's p down by up to 0.6 in the five where those were compared, while another choice of orbitals often changes a share by 10 to 60% of itself."}, "notes": ["Our DFT code projects the states on free atoms' orbitals, made orthogonal by Löwdin's method, and our own script averages over energy, so counts and shares are approximate.", "A shell's centre is the mean energy of the middle 80% of its filled states, over all its element's atoms, and its marks are the means around their 10% and 90% points. Its count includes its share of the bonds, so a formally empty shell has one too.", "Energies are from the valence-band top, and states are counted down to −17 eV. A shell may have gaps between its marks, so its centre is a mean and needn't be a level. Weight in a distant band can pull a mark far out, and the centre too.", "The U lowers the filled states of the shell that it acts on and raises the empty ones, so these figures depend on its size.", "The shares of the highest filled and the lowest empty state are means over any states that are degenerate with them. Those within 0.3 eV can differ, since a flatter band nearby can outweigh that state.", "The rest of the states lies in shells that aren't named, such as most elements' outer s, or in no orbital, as between the atoms. Most metals' empty p shells aren't projected on, so their neighbours' counts and shares take in part of that weight.", "These states are calculated without spin–orbit coupling, which would split Br 4p and W 5d.", "The remaining notes are on the crystal's structure and ground state.", "The magnetic orders were compared without spin–orbit coupling, which is strong on W, and can change which is lowest.", "r²SCAN+U+rVV10 can choose the wrong magnetic order, or give one to a crystal that really has none."], "caution": "The crystal's structure or ground state is in some doubt; see the notes after the results.", "structure": {"cell": {"a": 7.217, "c": 13.125}, "sites": [["K", "2b", 0, 0, 0], ["Na", "2c", "1/3", "2/3", 0.25], ["W", "2d", "2/3", "1/3", 0.25], ["Br", "12i", 0.0385, 0.3851, 0.6367]], "relaxed_in": "r²SCAN+U+rVV10 (U = 3 eV on W)", "starting_structure": "a calculated one from the Alexandria database"}, "values": {"filled_shells": {"K 3p": {"electrons_per_atom": 6.0, "centre_eV": -12.39, "lower_mark_eV": -12.4, "upper_mark_eV": -12.4}, "W 5d": {"electrons_per_atom": 4.3, "centre_eV": null, "lower_mark_eV": null, "upper_mark_eV": -0.3}, "Br 4p": {"electrons_per_atom": 5.5, "centre_eV": -1.9, "lower_mark_eV": -3.6, "upper_mark_eV": -0.7}}, "shares_within_0.3_eV_of_the_valence_band_top_percent": {"Br 4p": 63, "W 5d": 35, "the rest": 2}, "shares_within_0.3_eV_of_the_conduction_band_bottom_percent": {"W 5d": 73, "Br 4p": 25, "the rest": 3}, "shares_of_the_highest_filled_state_percent": {"Br 4p": 66, "W 5d": 34, "the rest": 1}, "shares_of_the_lowest_empty_state_percent": {"W 5d": 77, "Br 4p": 19, "the rest": 5}, "other_spins_edge_below_the_valence_band_top_eV": 0.62, "other_spins_edge_above_the_conduction_band_bottom_eV": 1.12, "top_and_bottom_have_opposite_spins": false}, "ground_state": {"method": "r²SCAN+U+rVV10", "program": "our DFT code", "energy_above_hull_meV_per_atom": 42, "magnetic_order": "ferromagnetic", "kind_of_order_is_decided_in_this_method": false}, "notes_on_the_results": {"notes": ["Part of W 5d lies far down, among the s bands, which pull its lower mark down to −6.7 eV, and can pull its centre too, which comes out at −3.13 eV, so neither is given as a value.", "The highest energy at which K 3p holds most of the states is −12.36 eV, and the next band begins 7.65 eV above that.", "The remaining notes are on the crystal's structure and ground state.", "The magnetic order is undecided, since the lowest states are too close to rank with confidence. The spins lie 7.2 Å or more apart and hardly couple, so they would be paramagnetic at all but the lowest temperatures.", "The gap depends on the order: in r²SCAN+U+rVV10 and on the same k-points, another state, with opposed spins and no net moment, has a gap that is 0.23 eV wider.", "The electrons with a U may settle in several states, and this is the lowest that a search found in this cell.", "The gap in r²SCAN+U+rVV10 may be too narrow, but a U on Mo or W can also open a gap in a crystal that is really a metal."]}, "run_times": {"this_property": ["Our DFT code, r²SCAN+U+rVV10 single point with density of states (18 atoms, 48 k-points, 405-point k-mesh for the density of states, spin-polarised): 56 s on 16 vCPUs (Intel Xeon)."]}}